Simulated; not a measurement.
{"formula": "Rb2Sc2HfTe6", "space_group": "C2/m", "property": "relaxed structure and formation energy", "method": {"name": "r²SCAN+rVV10", "program": "dft"}, "notes": ["A learned potential took the relaxation's first steps, and DFT finished it. No distortion of lower symmetry was looked for, except any that an order of spins or orbitals brings, so the crystal may be unstable against one.", "The values with spin–orbit coupling rest on a further run, with no atom moved. All the others leave it out.", "The hull is built from a list of measured and predicted phases of these elements, in the same method. Most of those were relaxed by a learned potential and then loosely by DFT, which in a few left the potential's cell as it was.", "In our tests the cohesive energies of 22 transition metals missed by 0.4 eV per atom on average, and a compound carries its elements' errors in proportion.", "A label such as Te1 counts that element's sites, in the structure's order.", "The formation energy is relative to bcc Rb, hcp Sc (ferromagnetic in r²SCAN+rVV10, unlike the real metal; the moments lower that metal by about 40 meV per Sc atom), hcp Hf and trigonal Te.", "Our list of phases has no other structure of this formula, so none was compared.", "Without spin–orbit coupling, a narrow gap in r²SCAN+rVV10 of a compound of Sb, Te, Hg or Tl can be too wide as well as too narrow.", "With spin–orbit coupling a gap in r²SCAN+rVV10 is usually too narrow, so it needn't be nearer the real one than the gap without."], "structure": {"cell": {"a": 7.226, "b": 12.522, "c": 8.974, "beta": 105.89}, "sites": [["Rb", "4g", 0, 0.1676, 0], ["Sc", "4h", 0, 0.3319, 0.5], ["Hf", "2c", 0, 0, 0.5], ["Te", "4i", 0.2674, 0, 0.3093], ["Te", "8j", 0.2318, 0.1629, 0.6922]], "relaxed_in": "r²SCAN+rVV10", "before_relaxation": {"source": "a calculated one from the Alexandria database", "space_group": "C2/m", "cell": {"a": 7.277, "b": 12.599, "c": 9.128, "beta": 105.71}, "sites": [["Rb", "4g", 0, 0.1673, 0], ["Sc", "4h", 0, 0.3318, 0.5], ["Hf", "2c", 0, 0, 0.5], ["Te", "4i", 0.2674, 0, 0.312], ["Te", "8j", 0.2305, 0.1631, 0.6897]]}}, "values": {"formation_energy_eV_per_atom": -1.342, "energy_above_hull_meV_per_atom": 0, "cohesive_energy_eV_per_atom": 4.23, "band_gap_eV": 0.78, "gap_is_direct": false, "least_direct_gap_eV": 1.37, "density_g_per_cm3": 5.12, "volume_Å3_per_atom": 35.5, "magnetic_order": "none", "formation_energy_with_spin_orbit_eV_per_atom": -1.334, "band_gap_with_spin_orbit_eV": 0.47, "least_direct_gap_with_spin_orbit_eV": 0.99, "dimensions_of_bonding": 3, "is_polar": false, "nearest_neighbours_Å": {"Hf–Te": 2.89, "Sc–Te": 2.93, "Rb–Te": 3.59}, "neighbours": {"Rb": "6 Te (2 at 3.59 and 4 at 3.60 Å)", "Sc": "6 Te (4 at 2.93 and 2 at 2.95 Å) [ScTe₆ octahedron]", "Hf": "6 Te (4 at 2.89 and 2 at 2.91 Å) [HfTe₆ octahedron]", "Te1": "1 Hf at 2.91 Å, 2 Sc at 2.93 Å and 2 Rb at 3.59 Å", "Te2": "1 Hf at 2.89 Å, 2 Sc at 2.93 and 2.95 Å and 2 Rb at 3.60 Å"}, "lowest_mixture_of_other_formulas": [{"formula": "Rb3Sc3HfTe8", "space_group": "R-3m", "share_of_atoms": 0.909, "formation_energy_eV_per_atom": -1.375, "structure_is_from": "Alexandria"}, {"formula": "HfTe2", "space_group": "P-3m1", "share_of_atoms": 0.091, "formation_energy_eV_per_atom": -0.981, "structure_is_from": "the Materials Project"}], "energy_above_that_mixture_meV_per_atom": -3}, "notes_on_the_results": {"notes": ["Through its 6 Te, Sc shares edges with 3 Sc and 3 Hf. Through its 6 Te, Hf shares edges with 6 Sc. That count leaves out Rb.", "The relaxed crystal is itself among the listed phases, one from Alexandria.", "No moments survive from a start with parallel spins.", "The band gap is indirect, from Γ to the zone-boundary point k = (0, 1, 0). The least direct gap lies at Γ. Here k is in the reciprocal axes of the conventional cell."], "on_the_method": {"known_error": "On compounds with a large volume per atom in our tests, it missed measured formation enthalpies by 0.06 eV per atom and volumes by 1.7% on average. Its competing phases and elements may have used any of our builds. Put on one zero, their energies agreed within 0.13 meV per atom in nine of ten, but about one magnetic run in fifty ended in another state."}}, "run_times": {"relaxation_and_ground_state": ["The learned potential PET-MAD, first guess at the structure, which DFT may not use (11 atoms): 9 s on 4 vCPUs (Intel Xeon).", "r²SCAN+rVV10 single point, 2 runs (11 atoms): 10 s (30 k-points) and 31 s (24 k-points, spin-polarised) on 4 vCPUs (Intel Xeon).", "r²SCAN+rVV10 single point (11 atoms, 128 k-points): 20 s on 16 vCPUs (Intel Xeon).", "r²SCAN+rVV10 relaxation, 2 runs (11 atoms): 11 s (48 k-points, 6 steps) and 14 s (100 k-points, 2 steps) on 16 vCPUs.", "r²SCAN+rVV10 single point with band energies, 2 runs (11 atoms, 80 k-points): 14 s (bands at 43 k-points) and 36 s (bands at 127 k-points) on 16 vCPUs (Intel Xeon).", "r²SCAN+rVV10+SOC single point with band energies, 2 runs (11 atoms, 30 k-points): 9 s (bands at 11 k-points) and 24 s (with a search for the band edges over many further k-points) on 16 vCPUs (AMD EPYC).", "Together these used 37 vCPU-minutes."]}}